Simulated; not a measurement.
{"material": "amorphous SiO₂/largely crystalline HfO₂ with an oxide layer of 75% Ge and 25% Mg", "family": "dipole layers between amorphous silica and largely crystalline hafnia", "design": {"dopant": "Mg", "codopant": "Ge", "share": 75}, "added_cations_1e14_per_cm2": {"Ge": 5.44, "Mg": 1.81}, "method": "Learned potentials made this structure. NEP89 quenched the two films, and PET-MAD relaxed them, and then, with every mass set to 25 u, melted the middle of the stack at 5000 K, held it at 3200 K for 4.5 ps, cooled it to 1400 K in 9 ps and then to 100 K, and relaxed it. r²SCAN at 500 eV (PAW, Γ point, dipole correction) then relaxed it for up to 12 steps, towards 0.12 eV/Å. Atoms tagged 0 stayed where the potentials put them, and those tagged 2 moved as one body. The undoped stacks' and crystalline oxides' values were calculated beforehand in the DFT code, with the same PAW files. A threshold shift is the vacuum step of a blank, which is the same stack with a layer of HfO₂, less this stack's.", "check_against_measurements": "This method missed its check: for six elements, differences between mean shifts were 0.32 V off, where 0.25 was allowed and predicting no change gives 0.44. That supports a large change's direction, and not its size. The other quantities are unchecked. No measured shift was compared for Ge.", "limits": "There is no silicon channel, gate metal or fixed charge, and the layer was put at the interface by hand. The potentials have no explicit long-range electrostatics. PET-MAD's energies favour large dipoles more than r²SCAN's do, so it probably exaggerates differences between layers. The slab's free faces can set its gap. The melt's height is fixed by an assumed volume for each oxide, which the added thickness mostly repeats.", "note": "This is one small glass. Its step scatters from glass to glass by 0.6 to 1.2 V, depending on the layer, so only the mean of many is a prediction. A state's shares are as the DFT code divides it among the atoms, and another division would give other shares.", "zero_of_the_shifts": "The blank only adds HfO₂ to HfO₂, which should shift nothing, yet its vacuum step lies 0.26 ± 0.05 V from that of the stack with no layer, for an unknown cause. So the zero of these shifts is unsure by about that much, and those from the blank were mostly more negative than the measured ones. This layer's mean shift is negative from the blank and positive from the stack with no layer, so the calculation doesn't show which way it moves a threshold.", "threshold_shift_of_all_cells_V": {"mean": -0.193, "standard_error": 0.07, "cells": 127, "mean_from_the_stack_with_no_layer": 0.063}, "r2SCAN": {"vacuum_step_hafnia_less_silica_eV": 0.565, "slab_gap_eV": 3.327, "highest_filled_state_shares": {"O": 0.94, "Si": 0.0, "Hf": 0.05, "Ge": 0.0, "Mg": 0.0}, "lowest_empty_state_shares": {"O": 0.58, "Si": 0.1, "Hf": 0.05, "Ge": 0.26, "Mg": 0.01}, "threshold_shift_V": -1.018, "largest_force_left_eV_per_angstrom": 0.119, "dopants": {"Ge": {"effective_coordination_number": 4.18, "oxygen_bond_angstrom": 1.778, "share_of_its_oxygens_on_Si": 0.25, "share_of_its_oxygens_on_Hf": 0.67}, "Mg": {"effective_coordination_number": 4.59, "oxygen_bond_angstrom": 2.041, "share_of_its_oxygens_on_Si": 0.3, "share_of_its_oxygens_on_Hf": 0.7}}, "Si_O_Si_bridges": 43, "oxygens_on_one_Si": 10, "O_O_bonds": 0}, "structure_from_the_learned_potentials": {"cell_angstrom": [10.5, 10.5, 29.0], "elements": "O O Si Si Si O O O Si O O Si O O Si O Si O Si Si O O O O O Si O Si O O O O Si O Si Si O O Si O O O O Si O O O O O O Si O O Si O O O O O O Si O Si O Si Si O O O Si Si O O O O O O O Hf O O Hf O Hf O Hf Hf O Hf O Hf Hf O O Hf O O O Hf O O O O O O Hf O O Hf O O Hf O O Hf O Hf O Hf O Hf Hf Hf O Hf O Hf O O O Hf O O O O O O O O O Hf O O Hf O O O Ge Ge O O Ge Mg O O O O O Ge Ge O Ge O O O Mg", "tags": "1110001110011001101110100001111000000010001001111010111100111110101110002211112111212211122112112221222112211121111121111221221112121211221111121111111111111111111111", "positions_angstrom": [[3.958, 6.164, 13.525], [1.168, 8.961, 10.94], [0.741, 5.696, 11.153], [5.177, 0.056, 6.892], [10.236, 8.836, 7.278], [8.065, 0.122, 8.591], [5.872, 1.944, 12.133], [6.555, 10.212, 10.879], [9.572, 0.468, 12.652], [1.141, 4.42, 7.672], [4.697, 5.555, 5.712], [2.85, 7.232, 12.984], [7.914, 7.106, 18.779], [2.021, 5.082, 5.307], [1.091, 3.98, 6.106], [1.78, 6.342, 12.159], [4.828, 6.046, 14.907], [6.965, 6.523, 6.855], [10.19, 9.367, 10.425], [4.643, 3.998, 9.269], [1.092, 6.091, 9.616], [5.476, 10.496, 8.455], [8.066, 6.741, 9.291], [4.266, 1.364, 6.493], [8.49, 2.088, 6.863], [3.159, 6.142, 5.838], [2.283, 10.496, 5.522], [6.702, 0.439, 9.425], [0.528, 4.101, 11.56], [1.847, 2.049, 10.588], [3.257, 4.817, 9.403], [9.384, 10.019, 6.482], [2.674, 8.983, 6.036], [4.204, 9.258, 6.613], [2.622, 1.268, 6.506], [8.585, 3.684, 6.519], [8.774, 4.814, 7.699], [2.877, 6.382, 7.425], [2.877, 1.388, 9.494], [6.706, 0.15, 6.286], [2.934, 7.616, 5.154], [1.292, 8.655, 6.867], [3.308, 10.462, 10.193], [8.154, 0.487, 7.013], [1.854, 2.555, 5.927], [8.961, 8.516, 11.016], [4.1, 2.435, 9.194], [6.337, 5.53, 14.633], [5.601, 4.103, 10.6], [9.471, 7.399, 7.085], [6.628, 2.938, 11.049], [7.084, 4.106, 5.928], [7.368, 6.675, 11.983], [2.559, 9.646, 11.395], [9.884, 0.327, 11.058], [4.983, 7.654, 15.298], [10.009, 3.853, 5.672], [5.543, 4.683, 8.075], [2.212, 8.127, 14.152], [9.375, 6.829, 15.198], [8.437, 7.004, 10.837], [8.095, 3.421, 11.578], [6.5, 0.442, 12.335], [2.164, 1.002, 8.065], [1.736, 1.957, 12.224], [2.068, 5.464, 8.488], [2.253, 0.354, 12.504], [6.838, 2.031, 9.718], [10.474, 1.973, 12.781], [8.352, 6.4, 7.718], [6.032, 5.204, 6.602], [10.206, 9.215, 8.859], [9.344, 3.394, 22.202], [1.838, 10.254, 21.583], [2.043, 1.825, 20.109], [2.18, 3.963, 17.683], [0.623, 8.752, 16.349], [9.161, 4.602, 13.847], [3.28, 8.654, 22.032], [4.864, 2.278, 15.134], [7.611, 4.582, 20.204], [0.519, 0.25, 19.857], [9.922, 8.738, 23.846], [5.946, 3.874, 20.97], [1.868, 1.659, 23.508], [3.049, 1.618, 21.845], [9.133, 1.669, 17.358], [5.047, 5.812, 20.927], [1.538, 0.231, 16.75], [4.098, 3.436, 21.998], [8.655, 1.475, 21.997], [0.906, 3.396, 19.578], [9.977, 1.994, 20.342], [6.779, 4.81, 22.742], [5.894, 10.471, 20.949], [6.108, 1.763, 17.85], [9.735, 7.088, 21.961], [7.181, 7.801, 23.773], [5.906, 6.674, 22.821], [4.809, 3.817, 19.053], [9.849, 10.229, 21.707], [1.473, 3.61, 21.708], [1.949, 8.706, 23.662], [6.82, 1.999, 21.176], [4.907, 6.923, 18.315], [0.595, 6.98, 23.422], [1.692, 6.87, 21.723], [4.541, 1.328, 20.134], [6.192, 7.461, 19.8], [2.415, 5.167, 19.894], [1.861, 5.085, 23.731], [3.607, 5.339, 18.203], [2.363, 7.041, 17.912], [10.006, 9.811, 13.618], [9.363, 9.01, 15.437], [2.897, 8.118, 20.153], [8.688, 5.298, 21.963], [5.32, 9.359, 19.221], [10.43, 5.151, 16.123], [5.702, 10.203, 16.075], [0.965, 6.805, 19.575], [2.992, 5.231, 22.022], [0.48, 3.442, 23.402], [1.602, 6.079, 15.605], [8.351, 8.597, 22.368], [9.864, 1.477, 23.69], [3.611, 8.713, 18.385], [10.257, 5.136, 20.233], [9.124, 0.168, 18.784], [7.348, 10.391, 22.366], [2.73, 3.122, 15.84], [9.885, 5.268, 23.743], [9.365, 3.727, 17.524], [5.365, 8.446, 21.584], [7.402, 6.925, 21.428], [8.257, 9.011, 17.042], [3.91, 6.821, 23.083], [4.276, 0.078, 22.27], [7.993, 0.746, 12.88], [7.594, 9.146, 20.224], [7.925, 6.313, 13.867], [3.375, 1.704, 17.382], [10.459, 6.096, 17.898], [0.656, 10.327, 23.296], [7.49, 8.407, 14.361], [4.11, 5.102, 16.052], [9.707, 6.135, 11.373], [9.591, 3.644, 12.48], [6.071, 1.467, 16.1], [3.442, 8.414, 11.972], [3.064, 9.101, 16.44], [4.537, 2.105, 18.589], [8.808, 5.264, 18.789], [7.76, 1.682, 15.829], [2.335, 1.202, 15.239], [0.895, 3.572, 15.389], [0.625, 1.666, 18.043], [10.342, 8.546, 19.459], [1.994, 7.741, 15.901], [8.671, 8.832, 18.765], [2.717, 2.765, 13.153], [5.928, 9.046, 14.831], [5.491, 10.19, 13.402], [10.079, 0.452, 16.074], [2.035, 10.031, 18.624], [3.787, 1.157, 13.873]]}, "structure_after_r2SCAN": {"cell_angstrom": [10.5, 10.5, 29.0], "elements": "O O Si Si Si O O O Si O O Si O O Si O Si O Si Si O O O O O Si O Si O O O O Si O Si Si O O Si O O O O Si O O O O O O Si O O Si O O O O O O Si O Si O Si Si O O O Si Si O O O O O O O Hf O O Hf O Hf O Hf Hf O Hf O Hf Hf O O Hf O O O Hf O O O O O O Hf O O Hf O O Hf O O Hf O Hf O Hf O Hf Hf Hf O Hf O Hf O O O Hf O O O O O O O O O Hf O O Hf O O O Ge Ge O O Ge Mg O O O O O Ge Ge O Ge O O O Mg", "tags": "1110001110011001101110100001111000000010001001111010111100111110101110002211112111212211122112112221222112211121111121111221221112121211221111121111111111111111111111", "positions_angstrom": [[4.024, 6.429, 13.472], [1.103, 9.147, 10.965], [0.757, 5.854, 11.142], [5.177, 0.056, 6.892], [10.236, 8.836, 7.278], [8.065, 0.122, 8.591], [5.88, 2.069, 12.07], [6.537, 10.303, 10.878], [9.54, 0.637, 12.556], [1.141, 4.42, 7.672], [4.697, 5.555, 5.712], [2.876, 7.438, 12.912], [7.799, 7.635, 18.626], [2.021, 5.082, 5.307], [1.091, 3.98, 6.106], [1.826, 6.479, 12.132], [4.833, 6.348, 14.885], [6.965, 6.523, 6.855], [10.126, 9.503, 10.407], [4.635, 4.043, 9.272], [1.103, 6.157, 9.58], [5.476, 10.496, 8.455], [8.086, 6.77, 9.279], [4.266, 1.364, 6.493], [8.49, 2.088, 6.863], [3.159, 6.142, 5.838], [2.283, 10.496, 5.522], [6.697, 0.479, 9.412], [0.488, 4.269, 11.522], [1.762, 2.164, 10.482], [3.248, 4.848, 9.416], [9.384, 10.019, 6.482], [2.674, 8.983, 6.036], [4.204, 9.258, 6.613], [2.622, 1.268, 6.506], [8.585, 3.684, 6.519], [8.774, 4.814, 7.699], [2.877, 6.382, 7.425], [2.847, 1.478, 9.472], [6.706, 0.15, 6.286], [2.934, 7.616, 5.154], [1.292, 8.655, 6.867], [3.301, 10.593, 10.191], [8.154, 0.487, 7.013], [1.854, 2.555, 5.927], [8.855, 8.683, 10.955], [4.086, 2.493, 9.155], [6.337, 5.811, 14.69], [5.609, 4.185, 10.57], [9.471, 7.399, 7.085], [6.65, 3.02, 10.973], [7.084, 4.106, 5.928], [7.352, 6.774, 11.937], [2.522, 9.804, 11.384], [9.792, 0.495, 10.95], [4.939, 7.949, 15.311], [10.009, 3.853, 5.672], [5.543, 4.683, 8.075], [2.266, 8.438, 14.006], [9.378, 7.062, 15.119], [8.429, 7.136, 10.816], [8.141, 3.484, 11.42], [6.477, 0.568, 12.311], [2.164, 1.002, 8.065], [1.694, 2.138, 12.123], [2.068, 5.464, 8.488], [2.224, 0.549, 12.456], [6.809, 2.086, 9.642], [10.445, 2.127, 12.693], [8.352, 6.4, 7.718], [6.032, 5.204, 6.602], [10.206, 9.215, 8.859], [9.22, 3.955, 22.012], [1.714, 10.816, 21.393], [1.897, 2.392, 19.904], [1.867, 4.599, 17.43], [0.588, 9.109, 16.149], [9.002, 4.758, 13.717], [3.156, 9.216, 21.841], [4.809, 2.621, 14.957], [7.469, 5.154, 20.008], [0.43, 0.798, 19.661], [9.798, 9.3, 23.656], [5.837, 4.434, 20.826], [1.744, 2.221, 23.318], [2.925, 2.179, 21.655], [9.092, 2.113, 17.148], [4.914, 6.368, 20.754], [1.392, 0.614, 16.516], [3.973, 3.998, 21.807], [8.531, 2.037, 21.807], [0.711, 3.952, 19.388], [9.841, 2.538, 20.108], [6.655, 5.372, 22.552], [5.773, 11.012, 20.766], [6.032, 2.226, 17.683], [9.61, 7.65, 21.77], [7.057, 8.362, 23.583], [5.782, 7.236, 22.631], [4.708, 4.36, 18.883], [9.725, 10.791, 21.516], [1.349, 4.172, 21.518], [1.825, 9.267, 23.471], [6.694, 2.558, 20.981], [4.774, 7.404, 18.164], [0.471, 7.542, 23.231], [1.568, 7.431, 21.533], [4.408, 1.855, 19.946], [6.066, 7.982, 19.624], [2.29, 5.717, 19.702], [1.737, 5.647, 23.541], [3.48, 5.841, 18.046], [2.284, 7.576, 17.698], [10.028, 9.952, 13.459], [9.311, 9.276, 15.299], [2.793, 8.655, 19.962], [8.564, 5.859, 21.772], [5.22, 9.884, 19.023], [10.569, 5.509, 16.136], [5.747, 10.591, 15.974], [0.861, 7.365, 19.43], [2.868, 5.792, 21.832], [0.356, 4.004, 23.212], [1.657, 6.469, 15.434], [8.227, 9.159, 22.178], [9.74, 2.039, 23.5], [3.52, 9.248, 18.202], [10.123, 5.7, 20.094], [8.988, 0.688, 18.576], [7.224, 10.952, 22.176], [2.654, 3.556, 15.677], [9.761, 5.83, 23.552], [9.428, 4.179, 17.516], [5.241, 9.007, 21.394], [7.274, 7.487, 21.248], [8.191, 9.427, 16.868], [3.786, 7.383, 22.893], [4.152, 0.64, 22.079], [7.968, 0.873, 12.868], [7.478, 9.692, 20.044], [7.917, 6.507, 13.841], [3.278, 2.357, 17.251], [10.384, 6.648, 17.791], [0.532, 10.889, 23.106], [7.433, 8.637, 14.277], [4.061, 5.404, 15.983], [9.766, 6.398, 11.376], [9.554, 3.791, 12.426], [6.036, 1.884, 15.939], [3.446, 8.562, 11.838], [3.024, 9.597, 16.226], [4.491, 2.651, 18.42], [8.701, 5.815, 18.622], [7.696, 2.238, 15.648], [2.274, 1.615, 15.101], [0.816, 3.912, 15.158], [0.546, 2.074, 17.775], [10.244, 9.105, 19.276], [2.012, 8.142, 15.774], [8.558, 9.353, 18.605], [2.705, 3.007, 12.946], [5.904, 9.325, 14.82], [5.429, 10.366, 13.354], [9.942, 0.794, 15.843], [1.945, 10.539, 18.414], [3.744, 1.453, 13.786]]}, "run_times": ["melt and quench of 2 cells with the learned potential PET-MAD, 64 runs (166 atoms): 1,960 to 6,501 s each on 4 vCPUs (AMD EPYC, Intel Xeon).", "r²SCAN relaxation, 128 runs (166 atoms): 92 to 930 s each on 16 vCPUs (AMD EPYC, Intel Xeon).", "HSE06 single point, 4 runs (166 atoms): 463 to 975 s each on 16 vCPUs (AMD EPYC, Intel Xeon)."]}